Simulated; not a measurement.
{"formula": "BaLaAu2", "space_group": "P2_1/m", "property": "electric field gradients and quadrupole couplings", "method": {"name": "r²SCAN", "program": "dft", "known_error": "These runs use's own PAW data, which differ from the ground state's."}, "notes": ["The gradients are for atoms at rest. Vzz is the tensor's principal value of largest size. A coupling is the size of eQVzz/h, for the isotope's tabulated quadrupole moment Q (Stone, IAEA, INDC(NDS)-0833, 2021). A site's number counts its element's sites in the structure's order.", "Spin–orbit coupling is left out, which can move the gradients at and beside Au. In our tests it moved some heavy elements' by next to nothing, and Bi's in Bi₂Se₃ by over half."], "caution": "Some of these results are doubtful; see the notes after them.", "values": {"sites": {"Ba": {"Vzz_1e21_V_per_m2": -8.65, "asymmetry": 0.9, "isotope": "137Ba", "quadrupole_coupling_size_MHz": 49.4, "highest_NQR_line_MHz": 27.8}, "La": {"Vzz_1e21_V_per_m2": 6.04, "asymmetry": 0.4, "isotope": "139La", "quadrupole_coupling_size_MHz": 30.1, "highest_NQR_line_MHz": 6.34}, "Au1": {"Vzz_1e21_V_per_m2": -20.7, "asymmetry": 0.6, "Vzz_axis": "along b", "isotope": "197Au", "quadrupole_coupling_size_MHz": 274, "highest_NQR_line_MHz": 145}, "Au2": {"Vzz_1e21_V_per_m2": 15.5, "asymmetry": 0.88, "Vzz_axis": "at 58° to its shortest bond (to La)", "isotope": "197Au", "quadrupole_coupling_size_MHz": 205, "highest_NQR_line_MHz": 115}}}, "structure": {"cell": {"a": 6.154, "b": 4.973, "c": 7.911, "beta": 96}, "sites": [["Ba", "2e", 0.1434, 0.25, 0.192], ["La", "2e", 0.3557, 0.25, 0.6807], ["Au", "2e", 0.6254, 0.25, 0.0519], ["Au", "2e", 0.8304, 0.25, 0.5271]], "relaxed_in": "r²SCAN", "starting_structure": "a calculated one from the Open Quantum Materials Database"}, "ground_state": {"method": "r²SCAN", "program": "dft", "energy_above_hull_meV_per_atom": 43, "magnetic_order": "none"}, "notes_on_the_results": {"notes": ["By Löwdin's projections in the DFT code, Au1's d orbitals hold 9.65 electrons, and dxy + dx²−y² − (dxz + dyz)/2 − dz² is 0.00, with z along the axis of Vzz; Au2's d orbitals hold 9.61 electrons, and dxy + dx²−y² − (dxz + dyz)/2 − dz² is −0.02, with z along the axis of Vzz. These counts move charge from anions to cations, so they compare only between sites with like neighbours, and to about 0.03 electron. A positive imbalance makes Vzz more positive, but uneven p orbitals, which aren't counted, often outweigh it.", "The gradient at Au1 and Au2 is less sure than the known error says. Those of linear gold(I) were 11 to 38% too small, and those of square-planar gold(III) up to 1.9 mm/s off, most of all where the measured one is near zero.", "At Ba and La, a coarser mesh of k-points may change the gradient by up to a quarter, or by 0.04 × 10²¹ V/m² where it is small.", "Where the asymmetry is near 1, Vzz's sign and axis say little.", "The remaining notes are on the crystal's structure and ground state.", "Another structure of this formula, one from OQMD in space group Pmn2_1, lies 20 meV per atom below the crystal."]}, "run_times": {"this_property": ["r²SCAN single point with electric field gradients (8 atoms, 1,638 k-points): 43 s on 16 vCPUs (Intel Xeon).", "r²SCAN single point with electric field gradients on a coarser k-mesh as a check (8 atoms, 756 k-points): 70 s on 4 vCPUs (Intel Xeon).", "r²SCAN single point (8 atoms, 360 k-points): 20 s on 16 vCPUs (Intel Xeon).", "Together these used 21 vCPU-minutes."]}}